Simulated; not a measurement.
{"formula": "Bi2MnSnO6", "space_group": "R3", "property": "effective masses", "method": {"name": "r²SCAN+U without spin–orbit coupling or phonons, as the bare bands' conductivity masses, averaged over each edge's carriers at 300 K", "program": "The DFT code and BoltzTraP2 26.3.1", "known_error": "We have no test on magnets, whose masses depend strongly on the functional and the U."}, "notes": ["A carrier's mass is the harmonic mean over directions.", "The distance to the next band is the least at one k-point, among the states within 0.1 eV of the edge.", "The masses are averaged over magnetic domains.", "Spin–orbit coupling on its heavy atoms can change the masses markedly.", "The moments are held in their order, which a real crystal may have lost at 300 K. Another order, even of nearly the same energy, can halve or double a heavy mass.", "These masses can depend strongly on the U, and with the same U two codes differed by a quarter in one of our tests. Real carriers in such a crystal may hop as small polarons, which are left out.", "The remaining notes are on the crystal's structure and ground state.", "In our tests on oxides, the gap in r²SCAN with a U missed measured ones by 0.5 eV on average, and was about as often too wide as too narrow.", "With spin–orbit coupling a gap in r²SCAN+U is usually too narrow, so it needn't be nearer the real one than the gap without.", "r²SCAN+U can choose the wrong magnetic order, or give one to a crystal that really has none."], "structure": {"cell": {"a": 5.786, "c": 14.419}, "sites": [["Bi", "3a", 0, 0, 0], ["Bi", "3a", 0, 0, 0.4983], ["Mn", "3a", 0, 0, 0.2215], ["Sn", "3a", 0, 0, 0.7122], ["O", "9b", 0.095, 0.3506, 0.7767], ["O", "9b", 0.0969, 0.7238, 0.2787]], "relaxed_in": "r²SCAN+U (U = 1.7 eV on Mn)", "starting_structure": "a calculated one from the Alexandria database"}, "values": {"electron_mass_mₑ": 0.96, "electron_masses_by_direction_mₑ": {"in the ab plane": 1.2, "along c": 0.7}, "electron_density_of_states_mass_mₑ": 1.1, "effective_density_of_conduction_states_at_300_K_per_cm3": 2.8e+19, "distance_to_the_next_conduction_band_of_its_spin_eV": 0.08, "hole_mass_mₑ": 2.7, "hole_masses_by_direction_mₑ": {"in the ab plane": 2.9, "along c": 2.5}, "hole_density_of_states_mass_mₑ": 4.2, "effective_density_of_valence_states_at_300_K_per_cm3": 2.2e+20, "distance_to_the_next_valence_band_of_its_spin_eV": 0.13}, "ground_state": {"method": "r²SCAN+U", "program": "dft", "energy_above_hull_meV_per_atom": 38, "magnetic_order": "antiferromagnetic"}, "notes_on_the_results": {"notes": ["The magnetic cell is twice as large as the crystal's primitive cell. That folds the bands, so the next band can be the same one, brought from another wavevector."]}, "run_times": {"this_property": ["r²SCAN+U single point with band energies, 5 runs (20 atoms, 162 k-points, spin-polarised): from 63 s (bands at 98 k-points) to 6.8 min (bands at 298 k-points) on 16 vCPUs, summing to 14 min.", "BoltzTraP2, band interpolation and Boltzmann transport (20 atoms, 8 bands, 628 irreducible k-points): 11 s on 4 vCPUs (AMD EPYC).", "Together these used 3.7 vCPU-hours."]}}